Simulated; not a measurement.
{"formula": "RbBiSnBr6", "space_group": "P312", "property": "band gap", "method": {"name": "HSE06, without phonons or spin–orbit coupling, but for the values that name the coupling", "program": "dft", "known_error": "In our tests on 56 compounds of Tl, Pb or Bi, HSE06 without spin–orbit coupling missed the measured gap by 0.5 eV on average, and was usually too wide."}, "notes": ["HSE06's band edges were sought on its k-mesh, at points where the ground state's bands lie at or near their edges, and where its own levels pointed to a narrower gap. So a place that symmetry doesn't fix is usually taken from those bands, and is only rough.", "The change that spin–orbit coupling makes to the gap is from HSE06 made self-consistent with it.", "In our tests on 16 gaps under 4 eV, HSE06 with the coupling was 0.2 eV narrower than measured on average, and it can be 1 eV narrower in an ionic crystal.", "Coordinates of k are in the reciprocal axes of the conventional cell."], "values": {"band_gap_eV": 3.14, "gap_type": "indirect", "valence_top_at": "near k = (0.67, −0.33, 0.22)", "conduction_bottom_at": "A", "least_direct_gap_eV": 3.19, "least_direct_gap_at": "A", "band_gap_with_spin_orbit_eV": 2.33, "gap_type_with_spin_orbit": "indirect, but nearly direct", "least_direct_gap_with_spin_orbit_eV": 2.36}, "structure": {"cell": {"a": 7.546, "c": 7.098}, "sites": [["Rb", "1a", 0, 0, 0], ["Bi", "1d", "1/3", "2/3", 0.5], ["Sn", "1f", "2/3", "1/3", 0.5], ["Br", "6l", 0.0108, 0.3801, 0.2595]], "relaxed_in": "r²SCAN+rVV10", "starting_structure": "a calculated one from the Alexandria database"}, "ground_state": {"method": "r²SCAN+rVV10", "program": "dft", "energy_above_hull_meV_per_atom": 44, "band_gap_eV": 2.68, "band_gap_with_spin_orbit_eV": 1.88, "magnetic_order": "none"}, "run_times": {"this_property": ["HSE06 single point with band energies, 2 runs (9 atoms): 27 s (36 k-points, bands at 3 k-points) and 28 s (12 k-points, bands at 4 k-points) on 16 vCPUs (Intel Xeon).", "HSE06+SOC single point with band energies (9 atoms, 12 k-points, bands at 4 k-points): 1.7 min on 16 vCPUs (AMD EPYC).", "Together these used 42 vCPU-minutes."]}}